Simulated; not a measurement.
{"formula": "FeSO4·H2O", "space_group": "C2/c", "property": "the thermal expansion, the Grüneisen parameter, and the volume and bulk modulus when warm", "method": {"name": "quasi-harmonic phonons, starting from the crystal as relaxed in r²SCAN+U (U = 2.5 eV on Fe)", "program": "The DFT code; the learned potential PET-OMat", "settings": {"functional": "PBEsol", "axes": false}, "run_in": "PBEsol", "by_quantity": ["bulk modulus: PBEsol, Reuss's bound at 300 K, on the crystal relaxed again in that", "Grüneisen parameter: PBEsol, quasi-harmonic to first order, at 300 K, on the crystal relaxed again in that", "heat capacity: PBEsol, quasi-harmonic to first order, at constant pressure, with the electrons' part, if any, at 300 K, on the crystal relaxed again in that", "linear thermal expansion: PBEsol, quasi-harmonic to first order, at 300 K, on the crystal relaxed again in that; a mean over directions", "mean linear thermal expansion: PBEsol, quasi-harmonic to first order, on the crystal relaxed again in that; a mean over directions"], "in_general": "Phonons at a few wavevectors are calculated with the crystal pulled and pushed, after relaxing it in the chosen functional. Grüneisen's relation gives the expansion, at the volume of 0 K. Further anharmonicity and magnetic disorder are left out. For 50 simple crystals at 300 K, PBEsol and r²SCAN were typically 5–10% off measurement, and one time in ten a quarter off (Adachi, 2009; Corruccini and Gniewek, 1961; others). The DFT code gives the forces and stresses. Our own scripts take the compliance and the phonons by finite differences, and sum over the modes. Learned potentials, on structures that they relaxed, usually guide the choice of wavevectors and swelling.", "caveats": ["Learned potentials only chose its wavevectors and screened its stability.", "This first-order formula was chosen here over the full quasi-harmonic one because it matched measured expansions better, and this crystal may have been among those compared."]}, "values": {"mean_linear_thermal_expansion_at_300_K_by_PBEsol_in_10⁻⁶/K": 11.6, "mean_linear_thermal_expansion_from_300_to_1000_K_by_PBEsol_in_10⁻⁶/K": 13.5, "mean_Grüneisen_parameter_at_300_K_by_PBEsol": 0.66, "thermal_pressure_coefficient_at_300_K_by_PBEsol_in_MPa/K": 1.62, "Reuss_bulk_modulus_at_300_K_by_PBEsol_in_GPa": "45.6 (and 47.7 at 0 K without vibrations)", "heat_capacity_at_constant_pressure_at_300_K_by_PBEsol_in_J/(K·mol_of_atoms)": 14.9, "volume_at_300_K_with_vibrations_by_PBEsol_in_Å³_per_atom": "10.16 (and 10.03 without them)", "mean_linear_thermal_expansion_at_300_K_in_the_full_quasi-harmonic_approximation_by_PBEsol_in_10⁻⁶/K": 12.1, "share_of_the_positive_part_of_the_expansion_at_300_K_that_modes_with_a_negative_Grüneisen_parameter_cancel_by_PBEsol_in_%": 3}, "structure": {"cell": {"a": 6.983, "b": 7.675, "c": 7.635, "beta": 116.04}, "sites": [["Fe", "4c", 0.25, 0.25, 0], ["H", "8f", 0.0859, 0.033, 0.7073], ["S", "4e", 0, 0.4097, 0.25], ["O", "4e", 0, 0.8923, 0.25], ["O", "8f", 0.0158, 0.3014, 0.0986], ["O", "8f", 0.1925, 0.4759, 0.8383]], "relaxed_in": "r²SCAN+U (U = 2.5 eV on Fe)", "starting_structure": "a measured one from the Crystallography Open Database"}, "notes_on_the_results": {"notes": ["Thermal expansion, quasi-harmonic to first order, in the DFT code with PBEsol, after relaxing the crystal again in that method, to 10.03 Å³ per atom. Its largest moment there is 3.31 μB, where r²SCAN+U gave 3.47. The phonons are frozen waves at one special wavevector, in a supercell of 36 atoms, with the crystal pulled and pushed by up to 0.8%. The wavevectors were chosen by the learned potential PET-OMat, which gives 14.2 × 10⁻⁶/K for the mean coefficient, on a structure that the potential relaxed and DFT didn't. To judge by it, this set may miss the mean coefficient by 0.8 × 10⁻⁶/K.", "At 300 K the mean linear coefficient is 11.6 × 10⁻⁶/K. The mean coefficient is 4.7 at 100 K, 9.5 at 200 K, 12.6 at 400 K, 13.2 at 500 K, 13.9 at 700 K, 14.3 at 1000 K and 14.5 at 1300 K, and averages 13.5 from 300 to 1000 K. The modes and the stiffness are kept as at 0 K, so a real crystal's coefficient usually rises further when hot.", "At 300 K the coefficient is the mean Grüneisen parameter, 0.66, times the heat capacity, 2.43 J/(K cm³), over three times the bulk modulus, 46.6 GPa by Reuss's bound, all at the volume that zero-point motion gives at 0 K. The first two multiply to the thermal pressure coefficient, by which the pressure rises at fixed volume: 1.62 MPa/K. The full quasi-harmonic approximation, which lets the crystal soften as it swells and here, as a simplification, takes each frequency as a straight line in the strain, gives 12.1 × 10⁻⁶/K, which is no surer.", "The lowest third of the modes, at 167 cm⁻¹ on average and with 60% of their kinetic energy on O, have a Grüneisen parameter of 0.61, and add 5.6 × 10⁻⁶/K to the mean coefficient. For the middle third (470 cm⁻¹, 74% on O) those are 0.86 and 5.5, and for the highest (1521 cm⁻¹, 53% on H) 0.17 and 0.2. In our test, a finer set of wavevectors typically moved such a parameter by under 0.1, but by up to 0.4, and a frequency by up to 6%. The electrons add 0.2 × 10⁻⁶/K to the mean coefficient. Modes with a negative Grüneisen parameter cancel 3% of what the rest adds.", "Zero-point motion changes the static crystal's volume by +0.61%, and warming to 300 K by a further +0.59%, which makes 10.16 Å³ per atom. That takes the bulk modulus from the static crystal's 47.7 GPa to 45.6. The heat capacity at 300 K is 14.8 J/(K·mol of atoms) at constant volume, and 14.9 at constant pressure. Of each, 0.4 is the electrons'.", "The calculated modes' frequencies follow, in cm⁻¹ at the volume of 0 K, with each one's Grüneisen parameter under an even pressure in brackets. At the zone-boundary point q = (1, 0, 0) ≡ (0, 1, 0): 90 (−0.18), 101 (−0.43), 103 (0.97), 110 (0.01), 128 (0.53), 129 (0.73), 131 (0.05), 144 (0.75), 156 (0.23), 160 (0.85), 180 (0.35), 181 (0.05), 184 (1.32), 220 (0.97), 228 (0.48), 237 (1.53), 260 (1.98), 266 (1.00), 275 (1.88), 284 (1.28), 288 (1.99), 306 (1.76), 321 (2.04), 322 (1.27), 385 (0.18), 391 (0.06), 500 (0.56), 501 (0.50), 561 (0.14), 573 (0.13), 575 (0.09), 577 (0.22), 585 (0.21), 585 (0.17), 712 (0.24), 720 (0.28), 892 (0.00), 929 (0.17), 929 (0.16), 944 (0.22), 950 (0.16), 995 (0.35), 997 (0.13), 1008 (0.34), 1076 (0.20), 1078 (0.15), 1099 (0.20), 1128 (0.22), 1523 (−0.30), 1530 (−0.27), 3066 (−0.29), 3071 (−0.29), 3079 (−0.21), 3082 (−0.21). Here q is in the reciprocal axes of the conventional cell. After ≡ comes the shortest equivalent wavevector.", "In DFT the crystal is stable at the wavevectors that were calculated, near the volume that zero-point motion gives it, and hasn't been tested elsewhere. The electrons are smeared by 0.25 eV, which can hide an instability that comes from states near the Fermi level. The crystal is stable throughout the zone in the learned potential PET-OMat, on a structure that the potential relaxed and DFT didn't. Left out are defects, melting and other changes of phase, and any anharmonicity beyond the modes' shift with strain. The spins keep their order at 0 K, so what its loss does to the volume, which makes Invar and other magnets shrink, is left out too."], "on_the_method": {"caveats": ["For the middle third (470 cm⁻¹, 74% on O) those are 0.86 and 5.5, and for the highest (1521 cm⁻¹, 53% on H) 0.17 and 0.2. In our test, a finer set of wavevectors typically moved such a parameter by under 0.1, but by up to 0.4, and a frequency by up to 6%."]}}, "run_times": {"this_calculation": ["PBEsol single point, 69 runs (36 atoms, spin-polarised): from 17 s (36 k-points) to 2.7 min (90 k-points) on 16 vCPUs, summing to 71 min.", "PBEsol relaxation (36 atoms, 60 k-points, spin-polarised, 10 steps): 1.9 min on 16 vCPUs (AMD EPYC).", "The learned potential PET-OMat, relaxation, and quasi-harmonic phonons in supercells (18-atom unit cell): 81 s on 4 vCPUs (Intel Xeon).", "Together these used 19 vCPU-hours."]}}